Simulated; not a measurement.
{"formula": "BaAgAuSb2", "space_group": "I-4m2", "property": "optical response and colour of a metal", "method": {"name": "r²SCAN+rVV10", "program": "dft", "known_error": "In our tests on 21 metals, its reflectance near 633 nm missed the measured one by 4 percentage points in the median, but by 19 to 28 in copper, TiN and AuAl₂, and in an earlier test by 38 in VN."}, "notes": ["The spectrum is that of independent particles, without local fields or spin–orbit coupling. The free electrons' damping isn't calculated, but taken as 0.1 eV. The transitions between bands are smeared by 0.1 eV, and their lifetimes, which would smooth peaks and dips, are left out.", "A reflectance is a flat surface's at normal incidence, and the colour is that of its mirror reflection in daylight. They and ε are means over polarisations. The film is free-standing and has that mean ε, and the sunlight is AM1.5G. The sphere is far smaller than the wavelength, and a value for a range is a mean over photon energy.", "The lowest plasmon is taken as the first energy at which ε₁ rises through zero with an ε₂ under 2, or under 5 if that zero is sharp. The strongest peak of energy loss can lie far higher. Over 8 eV ε₁ often grazes zero, so the plasmon can be many eV wide, and another zero could have counted. Its energy hasn't been tested against measurement."], "values": {"unscreened_plasma_energy_of_free_electrons_eV": 2.73, "polarisation_of_plasmon_and_onset": "none, as they are those of the mean ε", "lowest_plasmon_eV": 11.14, "interband_onset_eV": null, "reflectance_percent": {"450 nm": 49, "550 nm": 48, "633 nm": 49, "650 nm": 49}, "permittivity_at_633_nm": {"ε1": 3.7, "ε2": 17}, "interband_ε2": {"0.5 eV": 17, "0.75 eV": 16, "1 eV": 17, "1.25 eV": 25, "1.5 eV": 22, "2 eV": 16, "3 eV": 14, "5 eV": 5.1}, "colour_CIELAB": {"L*": 75, "a*": 1, "b*": -2, "C*": 2}, "sunlight_absorbed_by_an_opaque_piece_percent": 51, "daylight_through_a_10_nm_film_percent": 28, "width_of_hyperbolic_range_eV": 0.0, "absorption_of_a_small_sphere_in_water_um2_per_um3": {"400 to 700 nm": 14, "700 to 1350 nm": 4.6}, "mean_interband_ε2_from_800_to_2500_nm": 19}, "structure": {"cell": {"a": 4.889, "c": 11.274}, "sites": [["Ba", "2a", 0, 0, 0], ["Ag", "2c", 0, 0.5, 0.25], ["Au", "2d", 0, 0.5, 0.75], ["Sb", "4e", 0, 0, 0.373]], "relaxed_in": "r²SCAN+rVV10", "starting_structure": "a calculated one from the Alexandria database"}, "ground_state": {"method": "r²SCAN+rVV10", "program": "dft", "energy_above_hull_meV_per_atom": 63, "magnetic_order": "none"}, "notes_on_the_results": {"notes": ["The free electrons' plasma energy is 2.73 eV (2.7 across c and 2.8 along c). The mean ε₁ first rises through zero at 0.61 eV, but with an ε₂ of 18 that is too damped to count as a plasmon. The lowest zero that is sharp, or has little loss, is the plasmon at 11.14 eV.", "Up to 8 eV, the mean ε₂ of the transitions between bands has local peaks of 25 at 1.3 eV and 6.4 at 5.5 eV. It is already over 1 at 0.3 eV, the lowest energy that is looked at, so no onset is given. A clear window, in which it stays under 1 just above the plasmon, is looked for only where the plasmon lies under 5 eV.", "At 633 nm, by axis, ε is 7.6 + 15i across c and −4.1 + 20i along c. Depending on the polarisation, it reflects 44% across c and 58% along c, a contrast of 14 points.", "Between 0.5 and 5 eV, a small sphere of it in water absorbs with its most prominent peak at 4.86 eV, where its cross-section for each volume is 83 μm² per μm³ and ε is −1.1 + 4.5i for the polarisation that absorbs most. The sphere's plasmon needs ε₁ near −3.5 and a small ε₂.", "From 1.44 eV to 3.27 eV, ε₁ is negative for one polarisation and positive for another, and that is the widest of several such stretches. But to count as hyperbolic it has to be larger in size than ε₂ in both, and no such range is 0.05 eV wide. Within that stretch it comes nearest at 2.71 eV, where ε is 4.3 + 17i across c and −3.5 + 14i along c.", "r²SCAN+rVV10 puts the filled d bands of Ag and Au too high, so any transitions from them begin too low, in a true metal by some tenths of an eV."]}, "run_times": {"this_property": ["r²SCAN+rVV10 single point with independent-particle optics (5 atoms, 512 k-points, 84 bands, k·p interpolation between the k-points): 95 s on 4 vCPUs (Intel Xeon)."]}}